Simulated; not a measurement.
{"formula": "Sc4SbAsTe2", "space_group": "P2/m", "property": "orbital make-up of the electronic states", "method": {"name": "r²SCAN, with Löwdin's projections of the states", "program": "our DFT code", "known_error": "In our tests on 61 crystals, our DFT code and VASP agreed within 0.05 eV on a centre and 1 point on a share nine times in ten, but another choice of orbitals often changes a share by 10 to 60% of itself, and typically moves a centre by 0.1 eV, or by 0.3 for an early metal's d and 0.7 for a metal's p."}, "notes": ["Our DFT code projects the states on free atoms' orbitals, made orthogonal by Löwdin's method, and our own script averages over energy, so counts and shares are approximate.", "A shell's centre is the mean energy of the middle 80% of its filled states, over all its element's atoms, and its marks are the means around their 10% and 90% points. Its count includes its share of the bonds, so a formally empty shell has one too.", "Energies are from the Fermi level, and states are counted down to −17 eV. A shell may have gaps between its marks, so its centre is a mean and needn't be a level. Weight in a distant band can pull a mark far out, and the centre too.", "Densities of states are of both spins, and are converged to about 5%, except beside narrow peaks and in dips. Those at the Fermi level are averaged over about 0.1 eV, so beside a steep edge they take in its tail.", "The rest of the states lies in shells that aren't named, such as most elements' outer s, or in no orbital, as between the atoms. Most metals' empty p shells aren't projected on, so their neighbours' counts and shares take in part of that weight.", "The d shell of Sc is wide enough to take in part of the neighbours' states, so its weight in the filled states and at the Fermi level can be too high.", "These states are calculated without spin–orbit coupling, which would split Sb 5p and Te 5p."], "structure": {"cell": {"a": 7.087, "b": 4.067, "c": 7.134, "beta": 109.21}, "sites": [["Sc", "2m", 0.2734, 0, 0.7801], ["Sc", "2n", 0.2577, 0.5, 0.2278], ["Sb", "1a", 0, 0, 0], ["As", "1e", 0.5, 0.5, 0], ["Te", "1f", 0, 0.5, 0.5], ["Te", "1g", 0.5, 0, 0.5]], "relaxed_in": "r²SCAN", "starting_structure": "a calculated one from the Alexandria database"}, "values": {"filled_shells": {"Sc 3d": {"electrons_per_atom": 1.9, "centre_eV": -2.81, "lower_mark_eV": null, "upper_mark_eV": -0.2}, "Sb 5s": {"electrons_per_atom": 1.6, "centre_eV": -10.09, "lower_mark_eV": -10.4, "upper_mark_eV": -8.9}, "Sb 5p": {"electrons_per_atom": 4.0, "centre_eV": -3.13, "lower_mark_eV": -5.0, "upper_mark_eV": -2.0}, "As 4s": {"electrons_per_atom": 1.6, "centre_eV": -11.58, "lower_mark_eV": -11.8, "upper_mark_eV": -10.8}, "As 4p": {"electrons_per_atom": 4.1, "centre_eV": -3.47, "lower_mark_eV": -5.1, "upper_mark_eV": -2.5}, "Te 5s": {"electrons_per_atom": 1.7, "centre_eV": -12.47, "lower_mark_eV": -13.1, "upper_mark_eV": -11.4}, "Te 5p": {"electrons_per_atom": 4.7, "centre_eV": -4.1, "lower_mark_eV": -5.5, "upper_mark_eV": -2.5}}, "states_at_the_fermi_level_per_eV_per_atom": 0.52, "mean_states_per_eV_per_atom_in_ranges_from_the_fermi_level": {"−1.5 to 0 eV": 0.19, "−0.3 to 0 eV": 0.45, "0 to 0.3 eV": 0.54, "0 to 1.5 eV": 1.21}, "shares_at_the_fermi_level_percent": {"Sc 3d": 87, "Te 5p": 4, "Sb 5p": 2, "As 4p": 1, "the rest": 6}, "states_at_the_fermi_level_per_eV_per_atom_of_its_element": {"Sc 3d": 0.9, "Sb 5s": 0.004, "Sb 5p": 0.07, "As 4s": 0.006, "As 4p": 0.049, "Te 5s": 0.004, "Te 5p": 0.079}}, "ground_state": {"method": "r²SCAN", "program": "our DFT code", "energy_above_hull_meV_per_atom": 48, "magnetic_order": "none"}, "notes_on_the_results": {"notes": ["Part of Sc 3d lies far down, among the s bands, which pull its lower mark down to −7.2 eV, so that isn't given as a value.", "Within 1.5 eV of the Fermi level the density of states, per eV and atom and averaged over about 0.1 eV, is highest (2.86) at the upper end of that range. Within 1.5 eV of the Fermi level it is lowest (0.046) at −1.10 eV."]}, "run_times": {"this_property": ["Our DFT code, r²SCAN single point with density of states (8 atoms, 324 k-points, 1,600-point k-mesh for the density of states): 27 s on 16 vCPUs (AMD EPYC)."]}}